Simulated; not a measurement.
{"formula": "NiOBr", "space_group": "P4/nmm", "property": "Bader charges", "method": {"name": "r²SCAN+U+rVV10 (U = 2.4 eV on Ni), with Bader's analysis of the density", "program": "our DFT code", "known_error": "In our tests on over 100 crystals, our DFT code's and VASP's mean charges of an element differed by 0.01 e in the median, and by about 0.3 e at most, in perchlorates, where our DFT code's match a calculation with all the electrons."}, "notes": ["A Bader charge is not an oxidation state: in a salt it's usually smaller, and in an alloy it also counts how the atoms share the space.", "Our own script averages the atoms' charges, and gives any maximum of the density on a bond between two like atoms of a non-metal or metalloid to those atoms.", "Electrons between the atoms, as in an electride, count as an atom's unless the density has a maximum there.", "The remaining notes are on the crystal's structure and ground state.", "r²SCAN+U+rVV10 can choose the wrong magnetic order, or give one to a crystal that really has none."], "caution": "The crystal's structure or ground state is in some doubt; see the notes after the results.", "structure": {"origin_choice": 2, "cell": {"a": 2.883, "c": 10.805}, "sites": [["Ni", "2c", 0.25, 0.25, 0.1012], ["O", "2c", 0.25, 0.25, 0.9102], ["Br", "2c", 0.25, 0.25, 0.3457]], "relaxed_in": "r²SCAN+U+rVV10 (U = 2.4 eV on Ni)", "starting_structure": "a calculated one from the Alexandria database"}, "values": {"mean_charges_e": {"Ni": 1.31, "O": -1.21, "Br": -0.1}, "mean_basin_volumes_Å3": {"Ni": 8.7, "O": 10.7, "Br": 25.5}}, "ground_state": {"method": "r²SCAN+U+rVV10", "program": "our DFT code", "energy_above_hull_meV_per_atom": 165, "magnetic_order": "antiferromagnetic", "kind_of_order_is_decided_in_this_method": false}, "notes_on_the_results": {"notes": ["The remaining notes are on the crystal's structure and ground state.", "The crystal's relaxation began in space group P2_1/m with 6 atoms in the primitive cell, and ended within 0.03 Å of the higher symmetry of space group P4/nmm.", "The magnetic order is undecided, since the lowest states are too close to rank with confidence.", "The crystal comes out as a metal with its U, which suits insulators: a U favours moments, and an order of charges or orbitals that would open a gap can be missed."]}, "run_times": {"this_property": ["Our DFT code, r²SCAN+U+rVV10 single point with Bader charges (12 atoms, 576 k-points, spin-polarised): 66 s on 16 vCPUs (Intel Xeon)."]}}